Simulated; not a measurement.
{"material": "amorphous SiO₂/largely crystalline HfO₂ with an oxide layer of 75% Ta and 25% Zr", "family": "dipole layers between amorphous silica and largely crystalline hafnia", "design": {"dopant": "Zr", "codopant": "Ta", "share": 75}, "added_cations_1e14_per_cm2": {"Ta": 5.44, "Zr": 1.81}, "method": "Learned potentials made this structure. NEP89 quenched the two films, and PET-MAD relaxed them, and then, with every mass set to 25 u, melted the middle of the stack at 5000 K, held it at 3200 K for 4.5 ps, cooled it to 1400 K in 9 ps and then to 100 K, and relaxed it. r²SCAN at 500 eV (PAW, Γ point, dipole correction) then relaxed it for up to 12 steps, towards 0.12 eV/Å. Atoms tagged 0 stayed where the potentials put them, and those tagged 2 moved as one body. The undoped stacks' and crystalline oxides' values were calculated beforehand in the DFT code, with the same PAW files. A threshold shift is the vacuum step of a blank, which is the same stack with a layer of HfO₂, less this stack's.", "check_against_measurements": "This method missed its check: for six elements, differences between mean shifts were 0.32 V off, where 0.25 was allowed and predicting no change gives 0.44. That supports a large change's direction, and not its size. The other quantities are unchecked. No measured shift was compared for Zr.", "limits": "There is no silicon channel, gate metal or fixed charge, and the layer was put at the interface by hand. The potentials have no explicit long-range electrostatics. PET-MAD's energies favour large dipoles more than r²SCAN's do, so it probably exaggerates differences between layers. The slab's free faces can set its gap. The melt's height is fixed by an assumed volume for each oxide, which the added thickness mostly repeats.", "note": "This is one small glass. Its step scatters from glass to glass by 0.6 to 1.2 V, depending on the layer, so only the mean of many is a prediction. A state's shares are as the DFT code divides it among the atoms, and another division would give other shares.", "zero_of_the_shifts": "The blank only adds HfO₂ to HfO₂, which should shift nothing, yet its vacuum step lies 0.26 ± 0.05 V from that of the stack with no layer, for an unknown cause. So the zero of these shifts is unsure by about that much, and those from the blank were mostly more negative than the measured ones. This layer's mean shift is negative from the blank and positive from the stack with no layer, so the calculation doesn't show which way it moves a threshold.", "threshold_shift_of_all_cells_V": {"mean": -0.092, "standard_error": 0.071, "cells": 126, "mean_from_the_stack_with_no_layer": 0.18}, "r2SCAN": {"vacuum_step_hafnia_less_silica_eV": -1.3, "slab_gap_eV": 3.854, "highest_filled_state_shares": {"Si": 0.0, "O": 0.96, "Hf": 0.03, "Ta": 0.01, "Zr": 0.0}, "lowest_empty_state_shares": {"Si": 0.02, "O": 0.37, "Hf": 0.03, "Ta": 0.55, "Zr": 0.03}, "threshold_shift_V": 0.059, "largest_force_left_eV_per_angstrom": 0.281, "dopants": {"Ta": {"effective_coordination_number": 5.05, "oxygen_bond_angstrom": 1.937, "share_of_its_oxygens_on_Si": 0.19, "share_of_its_oxygens_on_Hf": 0.67}, "Zr": {"effective_coordination_number": 5.9, "oxygen_bond_angstrom": 2.107, "share_of_its_oxygens_on_Si": 0.08, "share_of_its_oxygens_on_Hf": 0.75}}, "Si_O_Si_bridges": 44, "oxygens_on_one_Si": 9, "O_O_bonds": 0}, "structure_from_the_learned_potentials": {"cell_angstrom": [10.5, 10.5, 29.0], "elements": "Si Si O O O O Si Si O Si Si Si O O Si O O O O O Si Si Si O Si Si O O Si Si O Si O O O O O Si Si O O O O O O O O O O O Si O Si O O O Si O O O Si O O O O O O O O Si Si O O O O O Hf Hf Hf O O O Hf O O O O O Hf O Hf O Hf O O O O Hf O O Hf O Hf Hf Hf O O Hf Hf O Hf O O O O O Hf O O O O O Hf Hf Hf O Hf O Hf O O O O O O Hf O O O O O Hf O Hf Ta O O O O O O Ta O O O Ta O O Zr Ta Zr O O O Ta Ta O O O O O", "tags": "111011101000100000101010100111110001000011100110010010100101111001100101112111111212122221212121122212221112112222121112212121122211112222221121111111111111111111111111111", "positions_angstrom": [[1.299, 0.729, 11.663], [7.997, 1.15, 8.979], [1.848, 5.72, 9.364], [2.651, 1.291, 7.0], [0.741, 9.869, 12.437], [7.042, 9.132, 12.36], [5.775, 9.994, 12.901], [8.625, 1.405, 5.89], [5.861, 7.313, 10.712], [2.862, 2.906, 6.93], [1.826, 6.92, 8.283], [10.411, 3.842, 5.841], [4.261, 6.288, 12.209], [6.499, 3.457, 7.164], [7.624, 4.631, 7.208], [4.256, 3.054, 6.009], [7.015, 5.874, 6.384], [8.949, 10.359, 5.468], [4.614, 8.88, 13.161], [7.37, 8.236, 5.342], [8.954, 1.512, 11.762], [3.783, 0.12, 7.037], [2.955, 4.574, 9.635], [3.461, 9.398, 6.006], [7.232, 7.931, 11.311], [7.291, 8.768, 8.548], [8.755, 1.414, 7.534], [4.49, 3.223, 12.755], [9.208, 5.735, 12.152], [7.7, 4.049, 10.182], [7.193, 2.957, 14.511], [3.717, 7.834, 12.308], [2.096, 7.242, 5.137], [6.136, 8.044, 7.658], [7.091, 1.838, 5.404], [2.385, 7.65, 13.269], [9.135, 4.276, 6.753], [0.604, 6.722, 5.624], [6.324, 7.329, 6.195], [3.176, 3.6, 8.389], [2.533, 1.48, 12.381], [0.065, 1.786, 11.788], [7.386, 2.591, 9.424], [7.843, 4.937, 8.772], [9.776, 2.42, 5.259], [7.964, 8.27, 9.935], [1.617, 8.372, 8.998], [1.421, 3.504, 6.424], [3.222, 7.095, 7.46], [7.858, 2.745, 11.757], [3.409, 7.758, 5.982], [8.639, 8.682, 7.589], [5.26, 5.831, 10.966], [4.869, 7.239, 5.473], [3.316, 8.592, 10.914], [10.0, 7.893, 5.359], [8.78, 8.806, 5.941], [1.828, 0.186, 10.228], [7.026, 10.352, 8.796], [6.405, 4.673, 11.081], [2.914, 3.084, 12.425], [0.214, 2.576, 18.238], [2.594, 3.746, 10.972], [5.224, 0.85, 6.813], [3.758, 9.966, 8.498], [9.209, 5.344, 13.726], [4.352, 5.367, 9.747], [0.204, 5.249, 5.004], [0.657, 6.54, 7.242], [2.686, 9.427, 9.632], [5.748, 2.313, 6.292], [8.838, 0.724, 10.339], [4.28, 8.203, 18.135], [6.414, 7.136, 18.025], [8.026, 2.403, 23.991], [5.13, 2.378, 16.039], [8.188, 6.1, 18.305], [5.068, 4.266, 19.862], [5.247, 7.517, 19.811], [8.815, 0.295, 18.765], [1.326, 2.382, 20.355], [2.776, 5.907, 23.984], [0.076, 7.629, 19.836], [10.468, 2.406, 23.934], [0.733, 9.45, 20.363], [8.028, 5.901, 23.986], [2.77, 9.406, 23.988], [10.422, 7.658, 21.977], [9.173, 7.655, 23.563], [3.838, 0.847, 18.058], [6.586, 9.402, 22.463], [0.961, 5.901, 20.44], [9.174, 0.652, 23.566], [3.547, 9.699, 19.926], [7.699, 4.149, 22.174], [6.095, 9.169, 16.418], [9.214, 2.336, 20.347], [3.92, 0.654, 23.564], [5.172, 0.653, 21.979], [7.701, 0.65, 22.177], [1.152, 3.5, 15.29], [5.173, 7.652, 21.977], [3.92, 7.656, 23.561], [3.922, 4.155, 23.565], [10.47, 0.811, 19.819], [3.241, 6.639, 16.384], [5.402, 5.262, 15.964], [1.336, 5.908, 22.457], [5.12, 7.27, 16.396], [4.024, 5.892, 19.558], [6.586, 5.902, 22.462], [7.7, 7.654, 22.175], [5.172, 4.153, 21.98], [10.424, 0.654, 21.978], [6.222, 9.392, 20.207], [10.469, 5.907, 23.931], [7.744, 9.351, 17.732], [3.319, 9.699, 16.306], [3.828, 2.688, 19.596], [2.45, 7.658, 22.169], [2.451, 0.657, 22.172], [6.344, 0.596, 18.118], [6.585, 2.4, 22.464], [0.032, 4.069, 19.731], [1.334, 9.407, 22.458], [8.667, 7.706, 16.715], [6.175, 2.265, 12.865], [10.464, 9.407, 23.933], [1.337, 2.406, 22.46], [2.775, 2.406, 23.989], [9.957, 7.914, 14.366], [8.054, 5.214, 16.373], [1.487, 7.997, 18.267], [8.681, 7.946, 19.244], [5.211, 9.402, 23.931], [9.173, 4.151, 23.561], [5.217, 2.402, 23.937], [5.219, 5.906, 23.937], [8.022, 9.403, 23.996], [2.451, 4.156, 22.174], [10.249, 6.016, 18.372], [1.766, 6.02, 17.513], [10.423, 4.152, 21.975], [5.056, 0.608, 19.799], [2.262, 2.346, 18.374], [8.467, 10.415, 16.076], [1.45, 0.465, 18.363], [0.037, 6.713, 11.848], [7.976, 2.471, 16.782], [5.582, 0.676, 11.814], [6.23, 3.867, 18.192], [8.456, 6.636, 15.14], [2.435, 2.665, 16.506], [6.52, 5.91, 20.3], [10.219, 2.142, 15.055], [8.513, 1.494, 15.146], [6.768, 7.129, 14.8], [5.901, 0.471, 14.241], [7.851, 2.299, 18.891], [6.364, 3.736, 16.259], [5.002, 0.36, 16.363], [6.342, 2.308, 20.315], [0.787, 5.263, 15.973], [8.005, 6.817, 12.138], [2.776, 9.479, 18.166], [0.608, 8.077, 12.981], [8.576, 4.311, 19.131], [1.949, 4.308, 18.545], [8.483, 0.901, 13.217], [2.021, 3.768, 13.571], [9.063, 4.683, 10.95]]}, "structure_after_r2SCAN": {"cell_angstrom": [10.5, 10.5, 29.0], "elements": "Si Si O O O O Si Si O Si Si Si O O Si O O O O O Si Si Si O Si Si O O Si Si O Si O O O O O Si Si O O O O O O O O O O O Si O Si O O O Si O O O Si O O O O O O O O Si Si O O O O O Hf Hf Hf O O O Hf O O O O O Hf O Hf O Hf O O O O Hf O O Hf O Hf Hf Hf O O Hf Hf O Hf O O O O O Hf O O O O O Hf Hf Hf O Hf O Hf O O O O O O Hf O O O O O Hf O Hf Ta O O O O O O Ta O O O Ta O O Zr Ta Zr O O O Ta Ta O O O O O", "tags": "111011101000100000101010100111110001000011100110010010100101111001100101112111111212122221212121122212221112112222121112212121122211112222221121111111111111111111111111111", "positions_angstrom": [[1.47, 0.744, 11.588], [8.015, 1.135, 8.96], [1.942, 5.736, 9.379], [2.651, 1.291, 7.0], [0.885, 9.905, 12.357], [7.222, 9.054, 12.29], [5.976, 9.967, 12.745], [8.625, 1.405, 5.89], [6.024, 7.207, 10.669], [2.862, 2.906, 6.93], [1.826, 6.92, 8.283], [10.411, 3.842, 5.841], [4.402, 6.259, 12.181], [6.499, 3.457, 7.164], [7.624, 4.631, 7.208], [4.256, 3.054, 6.009], [7.015, 5.874, 6.384], [8.949, 10.359, 5.468], [4.786, 8.89, 12.994], [7.37, 8.236, 5.342], [9.184, 1.502, 11.61], [3.783, 0.12, 7.037], [3.03, 4.565, 9.658], [3.461, 9.398, 6.006], [7.391, 7.842, 11.259], [7.291, 8.768, 8.548], [8.755, 1.414, 7.534], [4.698, 3.148, 12.693], [9.464, 5.722, 11.992], [7.824, 4.006, 10.168], [7.559, 2.81, 14.337], [3.858, 7.805, 12.234], [2.096, 7.242, 5.137], [6.136, 8.044, 7.658], [7.091, 1.838, 5.404], [2.553, 7.656, 13.211], [9.135, 4.276, 6.753], [0.604, 6.722, 5.624], [6.324, 7.329, 6.195], [3.176, 3.6, 8.389], [2.763, 1.414, 12.262], [0.271, 1.835, 11.619], [7.392, 2.566, 9.409], [7.843, 4.937, 8.772], [9.776, 2.42, 5.259], [8.051, 8.268, 9.88], [1.601, 8.368, 8.984], [1.421, 3.504, 6.424], [3.222, 7.095, 7.46], [8.12, 2.759, 11.644], [3.409, 7.758, 5.982], [8.639, 8.682, 7.589], [5.389, 5.747, 10.959], [4.869, 7.239, 5.473], [3.393, 8.515, 10.828], [10.0, 7.893, 5.359], [8.78, 8.806, 5.941], [1.909, 0.18, 10.145], [7.026, 10.352, 8.796], [6.537, 4.585, 11.129], [3.096, 3.021, 12.443], [0.968, 2.643, 17.662], [2.71, 3.779, 11.033], [5.224, 0.85, 6.813], [3.758, 9.966, 8.498], [9.539, 5.292, 13.551], [4.476, 5.285, 9.742], [0.204, 5.249, 5.004], [0.657, 6.54, 7.242], [2.712, 9.387, 9.599], [5.748, 2.313, 6.292], [8.992, 0.716, 10.206], [4.516, 7.581, 17.92], [6.931, 6.993, 17.841], [8.844, 2.16, 23.68], [5.692, 2.236, 16.074], [8.69, 5.89, 18.206], [5.782, 4.07, 19.64], [5.779, 7.338, 19.532], [9.5, 0.051, 18.519], [2.048, 2.164, 19.937], [3.594, 5.664, 23.674], [0.758, 7.35, 19.521], [11.285, 2.162, 23.623], [1.644, 9.172, 20.006], [8.846, 5.658, 23.675], [3.587, 9.163, 23.677], [11.239, 7.415, 21.666], [9.99, 7.411, 23.252], [4.422, 0.547, 17.959], [7.403, 9.159, 22.152], [1.744, 5.656, 20.11], [9.991, 0.408, 23.255], [4.448, 9.269, 19.666], [8.516, 3.906, 21.863], [6.485, 8.995, 16.424], [10.034, 2.111, 19.962], [4.737, 0.41, 23.253], [5.989, 0.409, 21.668], [8.519, 0.407, 21.867], [1.476, 3.08, 15.475], [5.99, 7.408, 21.666], [4.737, 7.412, 23.25], [4.74, 3.911, 23.254], [11.177, 0.508, 19.54], [3.669, 6.507, 15.785], [5.848, 5.088, 15.895], [2.154, 5.664, 22.147], [5.519, 7.09, 16.151], [4.708, 5.656, 19.69], [7.404, 5.658, 22.152], [8.518, 7.411, 21.865], [5.989, 3.91, 21.67], [11.241, 0.41, 21.667], [7.05, 9.182, 19.736], [11.286, 5.663, 23.62], [8.196, 9.12, 17.713], [3.877, 9.428, 16.22], [4.602, 2.48, 19.301], [3.267, 7.415, 21.858], [3.269, 0.414, 21.861], [6.987, 0.528, 17.883], [7.403, 2.156, 22.153], [0.747, 3.902, 19.363], [2.151, 9.164, 22.147], [9.138, 7.555, 16.604], [6.412, 2.263, 12.731], [11.282, 9.164, 23.622], [2.154, 2.163, 22.149], [3.592, 2.163, 23.678], [10.251, 7.856, 14.249], [8.533, 5.076, 16.215], [1.919, 7.833, 17.843], [9.34, 7.692, 19.103], [6.028, 9.159, 23.62], [9.991, 3.908, 23.25], [6.034, 2.159, 23.626], [6.036, 5.663, 23.626], [8.839, 9.16, 23.685], [3.268, 3.913, 21.863], [10.845, 5.767, 18.162], [2.33, 5.881, 17.058], [11.24, 3.909, 21.664], [5.793, 0.427, 19.527], [3.026, 2.168, 18.071], [8.738, 10.239, 15.862], [2.052, 0.306, 18.053], [0.237, 6.747, 11.651], [8.601, 2.382, 16.521], [5.839, 0.671, 11.678], [6.975, 3.749, 18.016], [8.856, 6.535, 15.017], [3.092, 2.154, 16.182], [7.302, 5.71, 19.99], [10.699, 1.686, 14.817], [8.92, 1.274, 14.932], [7.158, 7.028, 14.684], [6.142, 0.4, 14.095], [8.558, 2.115, 18.593], [6.911, 3.612, 16.086], [5.509, 0.213, 16.176], [7.113, 2.076, 20.059], [1.196, 4.989, 15.78], [8.219, 6.757, 12.054], [3.327, 9.208, 18.032], [0.81, 8.09, 12.818], [9.271, 4.083, 18.926], [2.849, 4.172, 18.054], [8.724, 0.789, 12.996], [2.268, 3.525, 13.7], [9.241, 4.684, 10.793]]}, "run_times": ["melt and quench of 2 cells with the learned potential PET-MAD, 64 runs (171 atoms): 2,105 to 7,622 s each on 4 vCPUs (AMD EPYC, Intel Xeon).", "r²SCAN relaxation, 127 runs (171 atoms): 131 to 678 s each on 16 vCPUs (AMD EPYC, Intel Xeon).", "HSE06 single point, 4 runs (171 atoms): 549 to 724 s each on 16 vCPUs (AMD EPYC)."]}